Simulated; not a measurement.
{"formula": "PbSn2GeBr8", "space_group": "P2/m", "property": "band gap", "method": {"name": "HSE06, without phonons or spin–orbit coupling, but for the values that name the coupling", "program": "dft", "known_error": "In our tests on ten halides of Tl or Pb, HSE06 without spin–orbit coupling missed the measured gap by 0.3 eV on average, either way."}, "notes": ["The change that spin–orbit coupling makes to the gap is from HSE06 made self-consistent with it.", "In our tests on five halides of Tl or Pb, HSE06's gap with the coupling was 0.4 to 1.0 eV narrower than the measured one.", "Coordinates of k are in the reciprocal axes of the conventional cell."], "structure": {"cell": {"a": 6.677, "b": 8.572, "c": 7.014, "beta": 90.16}, "sites": [["Pb", "1a", 0, 0, 0], ["Sn", "2l", 0.5, 0.2589, 0.5], ["Ge", "1b", 0, 0.5, 0], ["Br", "2m", 0.2503, 0, 0.6435], ["Br", "2n", 0.2328, 0.5, 0.6677], ["Br", "4o", 0.2501, 0.2672, 0.1499]], "relaxed_in": "r²SCAN+rVV10", "starting_structure": "a calculated one from the Alexandria database"}, "values": {"band_gap_eV": 2.1, "gap_type": "indirect", "valence_top_at": "zone-boundary point k = (0, 0.5, 0)", "conduction_bottom_at": "zone-boundary point k = (0, 0, 0.5)", "least_direct_gap_eV": 2.46, "least_direct_gap_at": "Γ", "band_gap_with_spin_orbit_eV": 1.87, "least_direct_gap_with_spin_orbit_eV": 2.18}, "ground_state": {"method": "r²SCAN+rVV10", "program": "dft", "energy_above_hull_meV_per_atom": 54, "band_gap_eV": 1.73, "band_gap_with_spin_orbit_eV": 1.5, "magnetic_order": "none"}, "run_times": {"this_property": ["HSE06 single point with band energies, 2 runs (12 atoms): 14 s (12 k-points, bands at 1 k-point) and 23 s (36 k-points, bands at 5 k-points) on 16 vCPUs (Intel Xeon).", "HSE06+SOC single point with band energies (12 atoms, 12 k-points, bands at 1 k-point): 1.8 min on 16 vCPUs (Intel Xeon).", "Together these used 39 vCPU-minutes."]}}